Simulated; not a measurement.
{"formula": "SbCNS3F6", "space_group": "P-1", "property": "Bader charges", "method": {"name": "r²SCAN+rVV10, with Bader's analysis of the density", "program": "our DFT code", "known_error": "In our tests on over 100 crystals, our DFT code's and VASP's mean charges of an element differed by 0.01 e in the median, and by about 0.3 e at most, in perchlorates, where our DFT code's match a calculation with all the electrons."}, "notes": ["Sites are numbered by element in the order of the structure's list, and are given only where an element's atoms differ by 0.05 e or more.", "A Bader charge is not an oxidation state: in a salt it's usually smaller, and in an alloy it also counts how the atoms share the space.", "Our own script averages the atoms' charges, and gives any maximum of the density on a bond between two like atoms of a non-metal or metalloid to those atoms.", "The values leave out spin–orbit coupling.", "The remaining notes are on the crystal's structure and ground state.", "A non-collinear magnetic order, of which none was calculated, may be lower.", "r²SCAN+rVV10 can choose the wrong magnetic order, or give one to a crystal that really has none."], "caution": "The crystal's structure or ground state is in some doubt; see the notes after the results.", "values": {"mean_charges_e": {"Sb": 3.4, "C": 0.65, "N": -1.37, "S": 0.55, "F": -0.72}, "charges_of_unlike_sites_e": {"S1": 1.01, "S2": 0.38, "S3": 0.28}, "mean_basin_volumes_Å3": {"Sb": 8.2, "C": 7.2, "N": 14.2, "S": 20.7, "F": 15.3}}, "structure": {"cell": {"a": 5.178, "b": 8.153, "c": 9.207, "alpha": 98.59, "beta": 93.81, "gamma": 106.04}, "sites": [["Sb", "2i", 0.0185, 0.1506, 0.2696], ["C", "2i", 0.4921, 0.4548, 0.9251], ["N", "2i", 0.3435, 0.4841, 0.82], ["S", "2i", 0.3274, 0.3931, 0.6526], ["S", "2i", 0.3184, 0.6928, 0.1028], ["S", "2i", 0.4123, 0.7609, 0.3256], ["F", "2i", 0.0258, 0.9169, 0.2192], ["F", "2i", 0.0303, 0.3867, 0.3293], ["F", "2i", 0.1467, 0.9023, 0.5597], ["F", "2i", 0.1854, 0.2091, 0.1009], ["F", "2i", 0.3228, 0.9036, 0.8404], ["F", "2i", 0.3628, 0.2071, 0.3845]], "relaxed_in": "r²SCAN+rVV10", "starting_structure": "a measured one from the Crystallography Open Database"}, "ground_state": {"method": "r²SCAN+rVV10", "program": "our DFT code", "energy_above_hull_meV_per_atom": 87, "magnetic_order": "antiferromagnetic"}, "notes_on_the_results": {"notes": ["The remaining notes are on the crystal's structure and ground state.", "Its volume ends 8% smaller and its cell's a ends 8% shorter than in the measured structure from which it began. The calculation leaves out thermal and zero-point expansion.", "Where a spin is spread over several atoms, as here, the gap in r²SCAN+rVV10 was typically about half of HSE06's in our tests."]}, "run_times": {"this_property": ["Our DFT code, r²SCAN+rVV10 single point with Bader charges (48 atoms, 60 k-points, spin-polarised): 4.2 min on 16 vCPUs (Intel Xeon)."]}}